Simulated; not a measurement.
{"formula": "BaAg4Al4", "space_group": "P4_2/nmc", "property": "relaxed structure and formation energy", "method": {"name": "r²SCAN", "program": "dft", "known_error": "On alloys and other crystals with few anions or none in our tests, it missed measured formation enthalpies by 0.05 eV per atom and volumes by 1.5% on average. Its competing phases and elements may have used any of our builds. Put on one zero, their energies agreed within 0.13 meV per atom in nine of ten, but about one magnetic run in fifty ended in another state."}, "notes": ["A learned potential took the relaxation's first steps, and DFT finished it. No distortion of lower symmetry was looked for, except any that an order of spins or orbitals brings, so the crystal may be unstable against one.", "The hull is built from a list of measured and predicted phases of these elements, in the same method. Most of those were relaxed by a learned potential and then loosely by DFT, which in a few left the potential's cell as it was.", "In our tests the cohesive energies of 22 transition metals missed by 0.4 eV per atom on average, and a compound carries its elements' errors in proportion.", "The states at the Fermi level are averaged over about 0.1 eV.", "The formation energy is relative to bcc Ba, fcc Ag and fcc Al.", "Our list of phases has no other structure of this formula, so none was compared."], "structure": {"origin_choice": 2, "cell": {"a": 6.314, "c": 9.214}, "sites": [["Ba", "2a", 0.75, 0.25, 0.75], ["Ag", "8g", 0.25, 0.0343, 0.5569], ["Al", "8g", 0.25, 0.0186, 0.8458]], "relaxed_in": "r²SCAN", "before_relaxation": {"source": "a calculated one from the Alexandria database", "space_group": "P4_2/nmc", "origin_choice": 2, "cell": {"a": 6.361, "c": 9.308}, "sites": [["Ba", "2a", 0.75, 0.25, 0.75], ["Ag", "8g", 0.25, 0.0325, 0.5578], ["Al", "8g", 0.25, 0.0215, 0.8457]]}}, "values": {"formation_energy_eV_per_atom": -0.173, "energy_above_hull_meV_per_atom": 45, "cohesive_energy_eV_per_atom": 3.27, "band_gap_eV": 0.0, "states_at_fermi_level_per_eV_per_atom": 0.4, "unenhanced_sommerfeld_coefficient_mJ_per_K2_per_mol_of_atoms": 0.94, "density_g_per_cm3": 6.12, "volume_Å3_per_atom": 20.41, "magnetic_order": "none", "dimensions_of_bonding": 3, "is_polar": false, "nearest_neighbours_Å": {"Ag–Al": 2.63, "Ba–Ag": 3.35}, "neighbours": {"Ba": "12 Ag (4 at 3.35 and 8 at 3.87 Å) and 8 Al at 3.59 Å", "Ag": "5 Al (2 at 2.63, 1 at 2.66 and 2 at 2.79 Å), 4 Ag (1 at 2.72, 2 at 3.35 and 1 at 3.59 Å) and 3 Ba (1 at 3.35 and 2 at 3.87 Å)", "Al": "5 Ag (2 at 2.63, 1 at 2.66 and 2 at 2.79 Å), 3 Al (1 at 2.92 and 2 at 2.98 Å) and 2 Ba at 3.59 Å [1 more Al at 3.39 Å]"}, "lowest_mixture_of_other_formulas": [{"formula": "Ba2Ag5Al5", "space_group": "Amm2", "share_of_atoms": 0.667, "formation_energy_eV_per_atom": -0.306, "structure_is_from": "the Materials Project"}, {"formula": "AgAl", "space_group": "Pmmn", "share_of_atoms": 0.333, "formation_energy_eV_per_atom": -0.043, "structure_is_from": "Alexandria"}], "energy_above_that_mixture_meV_per_atom": 45}, "notes_on_the_results": {"notes": ["No lower state came from starting with parallel spins."]}, "run_times": {"relaxation_and_ground_state": ["The learned potential PET-MAD, first guess at the structure, which DFT may not use (18 atoms): 16 s on 4 vCPUs (Intel Xeon).", "r²SCAN single point, 4 runs (18 atoms): from 12 s (96 k-points, light settings) to 28 s (96 k-points, spin-polarised, light settings) on 4 vCPUs (AMD EPYC), summing to 80 s.", "r²SCAN single point (18 atoms, 256 k-points): 8 s on 16 vCPUs (AMD EPYC).", "r²SCAN relaxation (18 atoms, 100 k-points, 4 steps): 11 s on 16 vCPUs (AMD EPYC).", "r²SCAN single point with band energies (18 atoms, 150 k-points, bands at 72 k-points): 15 s on 16 vCPUs (AMD EPYC).", "Together these used 15 vCPU-minutes."]}}